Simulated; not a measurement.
{"formula": "GdVO3", "space_group": "Pnma", "property": "Raman spectrum", "method": {"name": "harmonic modes at Γ, from force constants by displacements in r²SCAN+U", "program": "The DFT code, with our own scripts for the modes and their symmetries", "known_error": "In our tests on 11 magnets with a gap, ten of them with a U, half of 62 measured Raman lines were met within 1.2%, and nine in ten within 3.8%."}, "notes": ["Only a few kinds of bond are examined in naming a mode's motion, so it may also stretch others.", "Scattering by magnons is left out.", "The remaining notes are on the crystal's structure and ground state.", "In our tests on oxides, the gap in r²SCAN with a U missed measured ones by 0.5 eV on average, and was about as often too wide as too narrow.", "r²SCAN+U can choose the wrong magnetic order, or give one to a crystal that really has none."], "structure": {"cell": {"a": 5.701, "b": 7.59, "c": 5.331}, "sites": [["Gd", "4c", 0.0675, 0.25, 0.4822], ["V", "4a", 0, 0, 0], ["O", "4c", 0.4626, 0.25, 0.6054], ["O", "8d", 0.1918, 0.5531, 0.6988]], "relaxed_in": "r²SCAN+U (U = 1 eV on V)", "starting_structure": "a calculated one from the Materials Project"}, "values": {"lines_allowed_by_symmetry": 24, "strongest_line_cm-1": null, "strongest_line_percent_of_area": null, "strongest_line_efficiency_1e-9_per_cm_per_sr": null, "total_efficiency_1e-9_per_cm_per_sr": null, "lines": [{"frequency_cm-1": 107, "symmetry": "B2g", "kinetic_energy_and_motion": "Gd 98%"}, {"frequency_cm-1": 111, "symmetry": "Ag", "kinetic_energy_and_motion": "Gd 97%"}, {"frequency_cm-1": 126, "symmetry": "B3g", "kinetic_energy_and_motion": "Gd 98%"}, {"frequency_cm-1": 135, "symmetry": "Ag", "kinetic_energy_and_motion": "Gd 93%"}, {"frequency_cm-1": 152, "symmetry": "B1g", "kinetic_energy_and_motion": "Gd 90%"}, {"frequency_cm-1": 160, "symmetry": "B2g", "kinetic_energy_and_motion": "Gd 98%"}, {"frequency_cm-1": 251, "symmetry": "B1g", "kinetic_energy_and_motion": "O 97%"}, {"frequency_cm-1": 265, "symmetry": "Ag", "kinetic_energy_and_motion": "O 93%"}, {"frequency_cm-1": 295, "symmetry": "B2g", "kinetic_energy_and_motion": "O 98%"}, {"frequency_cm-1": 316, "symmetry": "B3g", "kinetic_energy_and_motion": "O 98%"}, {"frequency_cm-1": 328, "symmetry": "Ag", "kinetic_energy_and_motion": "O 100%"}, {"frequency_cm-1": 351, "symmetry": "B2g", "kinetic_energy_and_motion": "O 98%"}, {"frequency_cm-1": 374, "symmetry": "B1g", "kinetic_energy_and_motion": "O 96%"}, {"frequency_cm-1": 394, "symmetry": "Ag", "kinetic_energy_and_motion": "O 98%"}, {"frequency_cm-1": 448, "symmetry": "B3g", "kinetic_energy_and_motion": "O 100%"}, {"frequency_cm-1": 476, "symmetry": "B2g", "kinetic_energy_and_motion": "O 99%"}, {"frequency_cm-1": 477, "symmetry": "Ag", "kinetic_energy_and_motion": "O 100%"}, {"frequency_cm-1": 520, "symmetry": "B3g", "kinetic_energy_and_motion": "O 100%; stretches V–O"}, {"frequency_cm-1": 521, "symmetry": "B1g", "kinetic_energy_and_motion": "O 99%; stretches V–O"}, {"frequency_cm-1": 524, "symmetry": "B2g", "kinetic_energy_and_motion": "O 100%"}, {"frequency_cm-1": 534, "symmetry": "Ag", "kinetic_energy_and_motion": "O 100%; stretches V–O"}, {"frequency_cm-1": 627, "symmetry": "B2g", "kinetic_energy_and_motion": "O 100%; stretches V–O"}, {"frequency_cm-1": 659, "symmetry": "B1g", "kinetic_energy_and_motion": "O 99%; stretches V–O"}, {"frequency_cm-1": 661, "symmetry": "B3g", "kinetic_energy_and_motion": "O 100%; stretches V–O"}], "optical_modes_by_where_symmetry_allows_them": {"Raman": "7Ag + 5B1g + 7B2g + 5B3g", "infrared": "9B1u + 7B2u + 9B3u", "neither Raman nor infrared": "8Au"}}, "ground_state": {"method": "r²SCAN+U", "program": "dft", "energy_above_hull_meV_per_atom": 0, "magnetic_order": "ferrimagnetic"}, "notes_on_the_results": {"notes": ["The lines' areas aren't calculated. The DFT code gives a magnet's only in a GGA, and in PBEsol without a U this one has no gap, or almost none.", "A separate calculation of its harmonic spectrum, by frozen waves, found no imaginary mode at its own wavevectors."]}, "run_times": {"this_property": ["r²SCAN+U finite-difference Γ-point phonons with their ground state (20 atoms, 96 k-points, spin-polarised): 15 min on 16 vCPUs (AMD EPYC).", "PBEsol single point (20 atoms, 36 k-points, spin-polarised): 11 s on 4 vCPUs (AMD EPYC).", "Together these used 4.1 vCPU-hours."]}}